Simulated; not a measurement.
{"formula": "La2B3C2", "space_group": "P2/m", "property": "optical response and colour of a metal", "method": {"name": "r²SCAN", "program": "dft", "known_error": "In our tests on 21 metals, its reflectance near 633 nm missed the measured one by 4 percentage points in the median, but by 19 to 28 in copper, TiN and AuAl₂, and in an earlier test by 38 in VN."}, "notes": ["The spectrum is that of independent particles, without local fields or spin–orbit coupling. The free electrons' damping isn't calculated, but taken as 0.1 eV. The transitions between bands are smeared by 0.1 eV, and their lifetimes, which would smooth peaks and dips, are left out.", "A reflectance is a flat surface's at normal incidence, and the colour is that of its mirror reflection in daylight. They and ε are means over polarisations. The film is free-standing and has that mean ε, and the sunlight is AM1.5G. The sphere is far smaller than the wavelength, and a value for a range is a mean over photon energy. The dip is the lowest clear local minimum from 390 to 750 nm, and its place is only rough.", "These are the figures of the magnetic order that is given, and can change much with that order. The plasma energy and colour can be far off if the moments are false. r²SCAN misplaces the f levels of La, so the transitions from or to them are unreliable.", "The lowest plasmon is taken as the first energy at which ε₁ rises through zero with an ε₂ under 2, or under 5 if that zero is sharp. The strongest peak of energy loss can lie far higher. Over 8 eV ε₁ often grazes zero, so the plasmon can be many eV wide, and another zero could have counted. Its energy hasn't been tested against measurement."], "caution": "The crystal's structure or ground state is in some doubt; see the notes after the results.", "structure": {"cell": {"a": 3.887, "b": 3.874, "c": 7.253, "beta": 107.03}, "sites": [["La", "2m", 0.3133, 0, 0.7343], ["B", "1b", 0, 0.5, 0], ["B", "2n", 0.3039, 0.5, 0.4174], ["C", "2n", 0.1545, 0.5, 0.2058]], "relaxed_in": "r²SCAN", "starting_structure": "a calculated one from the Alexandria database"}, "values": {"unscreened_plasma_energy_of_free_electrons_eV": 3.69, "least_unscreened_plasma_energy_over_polarisations_eV": 2.65, "polarisation_of_plasmon_and_onset": "in the direction in which the crystal conducts best", "lowest_plasmon_eV": 10.32, "interband_onset_eV": null, "reflectance_percent": {"450 nm": 45, "550 nm": 46, "633 nm": 42, "650 nm": 42}, "permittivity_at_633_nm": {"ε1": 0.48, "ε2": 13}, "dip_in_reflectance": {"wavelength_nm": 650, "reflectance_percent": 42}, "interband_ε2": {"0.5 eV": 25, "0.75 eV": 23, "1 eV": 24, "1.25 eV": 19, "1.5 eV": 16, "2 eV": 13, "3 eV": 7.2, "5 eV": 5.1}, "colour_CIELAB": {"L*": 73, "a*": -3, "b*": 0, "C*": 3}, "sunlight_absorbed_by_an_opaque_piece_percent": 52, "daylight_through_a_10_nm_film_percent": 35, "width_of_hyperbolic_range_eV": 0.0, "absorption_of_a_small_sphere_in_water_um2_per_um3": {"400 to 700 nm": 18, "700 to 1350 nm": 7.9}, "mean_interband_ε2_from_800_to_2500_nm": 21}, "ground_state": {"method": "r²SCAN", "program": "dft", "energy_above_hull_meV_per_atom": 35, "magnetic_order": "ferromagnetic"}, "notes_on_the_results": {"notes": ["The free electrons' plasma energy is 3.69 eV (5.1 at 35° from c, 2.8 at 18° from a and 2.6 along b). The plasmon is given for light polarised in the direction in which the crystal conducts best. That polarisation's ε₁ first rises through zero at 4.74 eV, but with an ε₂ of 4.1 that is too damped to count as a plasmon. With such a loss a zero counts only if its width is under a fifth of its energy, and this one's width is 3.93 eV. The lowest zero that is sharp, or has little loss, is the plasmon at 10.32 eV.", "For light polarised in the direction in which the crystal conducts best, the ε₂ of the transitions between bands is already over 1 at 0.3 eV, the lowest energy that is looked at, so no onset is given. A clear window, in which it stays under 1 just above the plasmon, is looked for only where the plasmon lies under 5 eV.", "At 633 nm, by axis, ε is −8.9 + 22i at 30° from c, 4.9 + 9.1i at 13° from a and 5.5 + 7.3i along b. Depending on the polarisation, the reflectance runs from 30 to 63%, a contrast of 33 points.", "The absorption of a small sphere of it in water has no strong, clear peak between 0.5 and 5 eV, but rises to 51 μm² per μm³ by 5 eV. The sphere's plasmon needs ε₁ near −3.5 and a small ε₂.", "From 0.64 eV to 4.85 eV, ε₁ is negative for one polarisation and positive for another, and that is the widest of several such stretches. But to count as hyperbolic it has to be larger in size than ε₂ in both, and no such range is 0.05 eV wide. Within that stretch it comes nearest at 2.48 eV, where ε is −11 + 12i perpendicular to the ab plane and 5.3 + 7.7i along b.", "The remaining notes are on the crystal's structure and ground state.", "DFT often gives a metal weak moments that the real one lacks, so this one's may not be real."]}, "run_times": {"this_property": ["r²SCAN single point with independent-particle optics (7 atoms, 880 k-points, 440-point k-mesh for the optics, 78 bands, k·p interpolation between the k-points, spin-polarised): 42 s on 16 vCPUs (AMD EPYC)."]}}